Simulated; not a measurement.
{"formula": "Pb4Bi2Te2Se5", "space_group": "R-3m", "property": "one free layer's structure and bands, and the energy to peel it off the crystal", "method": {"name": "r²SCAN+rVV10, with HSE06 for the gap that is marked so", "program": "dft", "known_error": "In our tests its exfoliation energies lay within the wide scatter of measurements for three crystals and 35% under the one measurement for a fourth, the gaps of 11 monolayers were on average a fifth narrower than tunnelling spectra give on a substrate (which itself narrows them), and the ionisation energies of three dichalcogenides were within 0.15 eV of the usual values on a substrate, so that with the narrow gaps their affinities came out 0.4 to 0.6 eV too large, while wide-gap BN's ionisation energy was 1.5 eV too small. Those tests were all without HSE06."}, "notes": ["The layer's other figures leave out spin–orbit coupling.", "The shortest contact between the crystal's layers is Te–Te.", "The layer was relaxed with about 14 Å of vacuum between its images, keeping its symmetry, and wasn't tested for distortions or unstable vibrations. Its cell is converged to about 0.3% by its stress, with any steps made between relaxations in fixed cells.", "The space group and the ground state are the bulk crystal's, as are the sizes of the errors in the later notes, though their warnings about the method hold for the layer too.", "The remaining notes are on the crystal's structure and ground state.", "The ground state's two gaps alone don't show whether spin–orbit coupling has inverted the bands.", "Without spin–orbit coupling, the gap in r²SCAN+rVV10 of a compound of Pb, Bi or Po can be far wider than the real one, as it is in PbTe and Bi₂Te₃.", "With spin–orbit coupling a gap in r²SCAN+rVV10 is usually too narrow, unless the bands are inverted, so it needn't be nearer the real one than the gap without."], "caution": "Some of these results are doubtful; see the notes after them.", "structure": {"free_layer": {"layer_group_in_its_standard_setting": "p-3m1", "cell": {"a": 4.319, "b": 4.319, "gamma": 120.0}, "columns": ["element", "x", "y", "height_Å"], "atoms": [["Pb", 0.0, 0.0, -5.361], ["Pb", 0.3333, 0.6667, -1.786], ["Pb", 0.6667, 0.3333, 1.786], ["Pb", 0.0, 0.0, 5.361], ["Bi", 0.6667, 0.3333, -8.988], ["Bi", 0.3333, 0.6667, 8.988], ["Te", 0.0, 0.0, -10.72], ["Te", 0.0, 0.0, 10.72], ["Se", 0.3333, 0.6667, -7.128], ["Se", 0.6667, 0.3333, -3.564], ["Se", 0.0, 0.0, 0.0], ["Se", 0.3333, 0.6667, 3.564], ["Se", 0.6667, 0.3333, 7.128]], "relaxed_in": "r²SCAN+rVV10"}, "bulk_crystal": {"cell": {"a": 4.326, "c": 73.503}, "sites": [["Pb", "6c", 0, 0, 0.0728], ["Pb", "6c", 0, 0, 0.3091], ["Bi", "6c", 0, 0, 0.4553], ["Te", "6c", 0, 0, 0.1456], ["Se", "3a", 0, 0, 0], ["Se", "6c", 0, 0, 0.2365], ["Se", "6c", 0, 0, 0.3818]], "relaxed_in": "r²SCAN+rVV10", "starting_structure": "a guess, made by putting other elements into another crystal's structure, and relaxing or resizing it with learned potentials"}}, "values": {"exfoliation_energy_meV_per_Å2": 18.6, "exfoliation_energy_meV_per_atom": 23, "layer_band_gap_eV": 0.82, "layer_gap_is_direct": true, "layer_valence_top_at": "Γ", "layer_conduction_bottom_at": "Γ", "layer_band_gap_hse06_eV": 0.98, "layer_band_gap_with_spin_orbit_eV": 0.29, "layer_ionisation_energy_eV": 5.34, "layer_electron_affinity_eV": 4.51, "layer_magnetic_order": "none", "layer_thickness_between_outermost_nuclei_Å": 21.44, "layer_strain_when_freed_percent": -0.2, "layer_spacing_in_the_crystal_Å": 24.5, "shortest_contact_between_layers_Å": 3.98}, "ground_state": {"method": "r²SCAN+rVV10", "program": "dft", "energy_above_hull_meV_per_atom": 0, "magnetic_order": "none"}, "notes_on_the_results": {"notes": ["Where the edges lie is less sure than the gap, since other valleys may come close.", "In HSE06, by the DFT code, at the same positions and without spin–orbit coupling, the layer's gap is 0.98 eV, direct or nearly so. The crystal's gap in HSE06 is 0.74 eV.", "In the DFT code's r²SCAN+rVV10, the layer's gap is 0.29 eV with spin–orbit coupling and 0.82 eV without. The gaps alone don't show whether it has inverted the bands."]}, "run_times": {"this_property": ["r²SCAN+rVV10 single point, 7 runs (13 atoms): from 11 s (36 k-points, cell with vacuum) to 40 s (98 k-points) on 4 vCPUs (Intel Xeon), summing to 3.0 min.", "r²SCAN+rVV10 single point (13 atoms, 98 k-points): 22 s on 16 vCPUs (Intel Xeon).", "r²SCAN+rVV10 relaxation in a fixed cell, 3 runs (13 atoms, 49 k-points, cell with vacuum): from 8 s to 14 s (both of those: 5 steps) on 16 vCPUs (Intel Xeon), summing to 34 s.", "r²SCAN+rVV10 single point with band energies, 2 runs (13 atoms, 49 k-points, bands at 46 k-points, cell with vacuum): 15 to 17 s each on 16 vCPUs (Intel Xeon).", "r²SCAN+rVV10 single point with band energies, 2 runs (13 atoms, 49 k-points, bands at 7 k-points, cell with vacuum): 20 to 21 s each on 4 vCPUs (Intel Xeon).", "HSE06 single point with band energies (13 atoms, 49 k-points, bands at 5 k-points, cell with vacuum): 44 s on 32 vCPUs (Intel Xeon).", "HSE06 single point with band energies (13 atoms, 49 k-points, bands at 4 k-points): 80 s on 16 vCPUs (Intel Xeon).", "r²SCAN+rVV10+SOC single point with band energies, 2 runs (13 atoms, 36 k-points, cell with vacuum): 28 s (bands at 8 k-points) and 85 s (with a search for the band edges over many further k-points) on 16 vCPUs (Intel Xeon).", "Together these used 1.9 vCPU-hours."]}}